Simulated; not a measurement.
{"subject": "In₂O₃ with Sn on 6.25% of the In sites (1.9×10²¹ cm⁻³)", "series": ["Dopants on 6.25% of the In sites of In₂O₃ (1.9×10²¹ cm⁻³)", "Sn on In in In₂O₃"], "host": {"name": "In₂O₃", "space_group": "Ia-3", "conventional_vectors_ang": {"a": [0.0, 0.0, -10.157], "b": [0.0, 10.157, 0.0], "c": [10.157, 0.0, 0.0]}, "about": "Its lattice was relaxed beforehand in our DFT code, with r²SCAN.", "conduction_edge_at": "Γ", "valence_edge_at": "0.19 of the way from Γ to H"}, "cell": {"about": "One neutral dopant in a periodic cell with the undoped lattice, so the dopants form an ordered array, all of them substitutional, with no pairs, clusters or compensating defects. It doesn't show whether so much can be dissolved, or how much of it would be active in a real sample. In particular, one neutral dopant can't form a negative DX centre by taking another's electron.", "formula": "In15O24Sn", "nearest_dopants_apart_ang": 8.8, "vectors_ang": [[-5.078, 5.078, 5.078], [5.078, -5.078, 5.078], [5.078, 5.078, -5.078]]}, "structure": {"method": "r²SCAN in VASP 6.6.1 (our patched build), on a k-mesh of 3×3×3, through Γ, with our own optimiser. PBEsol first relaxed 12 starts with no symmetry in a cell of 80 atoms: the dopant on each of the 2 distinct sites, and on the best one or two, with its neighbours moved out or in, with a bond broken in either of two ways, and shaken. r²SCAN then relaxed the lowest few there, each with the symmetry that it nearly had, and the best once more with no symmetry and a bond stretched. The lowest, and up to three others that might be lower at this concentration, were then relaxed in this cell. A form with less symmetry is taken only if it's lower by about 0.03 eV. In r²SCAN, a dopant whose valence differs from the replaced atom's began with a moment, and unless one is given lost it, or was lower without it. A hybrid's own relaxation, which wasn't run, might trap a carrier that this leaves free.", "site": "In 8b, beside 6 O", "point_group": "-3", "keeps_the_site's_symmetry": true, "dopant's_move_ang": 0.0, "bonds_ang": ["O 2.097", "O 2.097", "O 2.097", "O 2.097", "O 2.097", "O 2.097"], "the_replaced_atom's_bonds_ang": ["O 2.183", "O 2.183", "O 2.183", "O 2.183", "O 2.183", "O 2.183"], "atoms_near_the_dopant_ang": ["Sn 0.000 0.000 0.000", "O 0.902 -1.372 -1.304", "O -0.902 1.372 1.304", "O -1.304 0.902 -1.372", "O 1.304 -0.902 1.372", "O -1.372 -1.304 0.902", "O 1.372 1.304 -0.902", "In 2.203 0.014 -2.546", "In -2.203 -0.014 2.546", "In -2.546 2.203 0.014", "In 2.546 -2.203 -0.014", "In 0.014 -2.546 2.203", "In -0.014 2.546 -2.203", "In 2.882 0.009 2.536", "In -2.882 -0.009 -2.536", "In 2.536 2.882 0.009", "In -2.536 -2.882 -0.009", "In 0.009 2.536 2.882", "In -0.009 -2.536 -2.882", "O -0.961 -3.662 -1.344", "O 0.961 3.662 1.344", "O -1.344 -0.961 -3.662", "O 1.344 0.961 3.662", "O -3.662 -1.344 -0.961", "O 3.662 1.344 0.961", "O 0.973 1.432 -3.719", "O -0.973 -1.432 3.719", "O -3.719 0.973 1.432", "O 3.719 -0.973 -1.432", "O 1.432 -3.719 0.973", "O -1.432 3.719 -0.973"], "other_forms": [{"energy_over_it_eV": 0.07, "site": "In 24d, beside 6 O", "point_group": "2", "keeps_the_site's_symmetry": true, "dopant's_move_ang": 0.01, "bonds_ang": ["O 2.066", "O 2.066", "O 2.108", "O 2.108", "O 2.154", "O 2.154"]}], "notes": ["Another site or form lies close, and the other methods might prefer it."]}, "lattice_strain": {"method": "r²SCAN in VASP 6.6.1 (our patched build): the doped cell's stress, less the undoped cell's and corrected for the plane waves' cutoff and the forces left on its atoms, over the host's stiffness. This is the strain that would free the cell, to first order, averaged over the dopant's orientations. It includes the free carriers' own effect. The bands below are at the undoped lattice, and the gap's further change is the undoped host's under this strain, in r²SCAN.", "known_error": "Against measured lattices, for 17 dopants in Si, Ge, diamond, GaAs, GaSb and two oxides, the median error in the strain over the dopants' density was 0.25 Å³, or 9%, with every sign right, which passed our check. In those oxides, Nb's in SrTiO₃ was 1% too large, and Sn's in In₂O₃ 37% too small. It has no layered host.", "mean_linear_strain_percent": 0.199, "linear_strain_over_the_dopants'_density_ang3": 1.05, "gap's_further_change_eV": -0.034}, "bands": {"method": "Each method is a self-consistent run in VASP 6.6.1 (our patched build) on the structure above, with a Gaussian smearing of 0.08 eV and no spin–orbit coupling. Our own script unfolds its orbitals by projecting them on the host's Bloch states. A doped cell's band edge is where most of the weight of the host's edge state has gone, so the dopant's own states may lie in the gap beyond it. Where the dopant splits degenerate states, an edge or valley is the mean of those that fold onto one k-point of the cell. Changes are from the same cell with no dopant, and an edge's own shift is against the mean potential at the cores of the host's atoms beyond the dopant's neighbours. A share on an atom is that of the weight within all the atoms' spheres. Carriers count as free where over half of their orbital (or 35%, if that gives a whole number of them) lies on the host's few states nearest the edge, or nearly all on its nearest dozen, and the edge itself holds some. Two filled orbitals that share one such state evenly count as one. The plane waves reach 430 eV, with the PAW files In_d_GW, O_GW and Sn_d. The undoped host's Fermi surface for that many carriers comes from fine k-meshes of its primitive cell, in the same method, at 0 K, and gives the rigid bands' values. The unfolded band's shift and slope at one pair of k-points then give the values with the dopant, and those with the same carriers in a uniform background in its place. Those points lie away from the array's Bragg planes, on HSE06's surface for the nearest of 0.5, 1, 2 or 3 carriers in the cell. An ordered array also slows an orbital just by mixing in the host's states that it folds nearby, as a random alloy wouldn't. So the slope is divided by that which the same mixture of up to 14 of the nearest would have in the rigid bands. The Fermi level and the edges keep the array's repulsion between those states, except among nearly level ones, whose mean is taken. The optical mass is ne²/ε₀ωp², with ωp unscreened, so a measured plasma edge lies lower by about √ε∞. It has no enhancement by phonons. None of these functionals has the carriers' dynamical screening, which narrows a real doped crystal's gap, and only the hybrid has part of their exchange. The absorption edge is the lowest vertical transition that the carriers don't block, whether or not it's allowed, with no excitons or band tails. The band that holds no carriers is taken to shift as its edge does.", "known_error": "The masses missed our check against measured plasma energies: for 10 pairs of host and dopant, HSE06's median error was 32%, and the meta-GGAs' 19 to 34%. In HSE06, Mo in In₂O₃ got no mass, and counts as a miss. P in Ge was within 1%, Sn in In₂O₃ about 10% too light, C in GaAs 45% too heavy, and Nb in SrTiO₃ 65% too light. Two labs' masses for Al in ZnO themselves differ by a factor of 1.8. The rise of the absorption edge, or of the Fermi level over the valence edge, missed our check: for 10 donors in oxides and GaN, HSE06's was always above the measured one, by a median of 0.24 eV, or 82%, and the meta-GGAs' by 0.23 to 0.29 eV. It had the right order in 39 of the 41 pairs of one lab's samples that differ by over 0.05 eV. The gap's narrowing by carriers missed our check: for Si in β-Ga₂O₃ and Zn in GaAs, HSE06 gave only about 12% of that inferred from measurements, and the meta-GGAs about 5%. In our tests on F in ZnO and Al in Si, a cutoff of 620 eV with finer grids moved the meta-GGAs' change of gap, Fermi level and mass by at most 1%. For Al in 54 atoms of Si, a finer k-mesh moved HSE06's by 3%, 1% and under 1%. The array's shape matters. For 147 dopants in two shapes of cell, scaled to one concentration, r²SCAN's change of gap differed by a median of 0.012 eV (28% of it), and for one in ten by over 0.04 eV, or more than its own size. Between two shapes of cell, for 120 donors and acceptors in r²SCAN, the dopant's effect on the Fermi level differed by a median of 0.006 eV (2% of its depth), and for one in ten by over 0.04 eV (9%). Its effect on the mass differed by under 4% of the mass for nine in ten.", "HSE06, a screened hybrid": {"k_mesh": "2×2×2, shifted off Γ", "spin": "It was run without spin.", "outcome": "Each dopant gives 1 free electron to the host's conduction band, or 1.9×10²¹ cm⁻³.", "undoped_gap_eV": 2.587, "gap_change_eV": -0.244, "conduction_edge": {"shift_eV": -0.327, "weight_kept_percent": 98, "on_the_dopant_percent": 5.0}, "valence_edge": {"shift_eV": -0.083, "weight_kept_percent": 96, "on_the_dopant_percent": 0.4, "split_between": [{"shift_eV": -0.123, "weight_percent": 15}, {"shift_eV": -0.073, "weight_percent": 80}]}, "free_electrons": {"with_the_dopant": {"fermi_level_above_the_conduction_edge_eV": 1.775, "fermi_level_above_the_valence_edge_eV": 4.118, "absorption_edge's_rise_eV": 1.553, "optical_mass_in_electron_masses": 0.427, "unscreened_plasma_energy_eV": 2.48}, "undoped_in_a_uniform_background": {"gap_change_eV": -0.203, "fermi_level_above_the_conduction_edge_eV": 1.774, "absorption_edge's_rise_eV": 1.592, "optical_mass_in_electron_masses": 0.427, "unscreened_plasma_energy_eV": 2.48}, "undoped_with_rigid_bands": {"fermi_level_above_the_conduction_edge_eV": 1.708, "absorption_edge's_rise_eV": 1.73, "optical_mass_in_electron_masses": 0.44, "unscreened_plasma_energy_eV": 2.45, "states_at_the_fermi_level_per_eV_cm3": 2.3e+21}}, "band_at_the_fermi_surface": {"slope_over_the_undoped_band's": 1.03, "with_only_the_seven_nearest_put_down_to_the_array": 1.03, "with_the_array's_own_slowing": 1.02, "weight_kept_percent": 98, "on_the_dopant_percent": 4.8, "mostly_in_its_shell": "s", "on_the_replaced_atom_when_undoped_percent": 3.4}}, "r²SCAN, a meta-GGA": {"k_mesh": "5×5×5, through Γ", "spin": "It was run without spin.", "outcome": "Each dopant gives 1 free electron to the host's conduction band, or 1.9×10²¹ cm⁻³.", "undoped_gap_eV": 1.647, "gap_change_eV": -0.081, "conduction_edge": {"shift_eV": -0.162, "weight_kept_percent": 98, "on_the_dopant_percent": 4.2}, "valence_edge": {"shift_eV": -0.082, "weight_kept_percent": 96, "on_the_dopant_percent": 0.4}, "free_electrons": {"with_the_dopant": {"fermi_level_above_the_conduction_edge_eV": 1.703, "fermi_level_above_the_valence_edge_eV": 3.269, "absorption_edge's_rise_eV": 1.644, "optical_mass_in_electron_masses": 0.462, "unscreened_plasma_energy_eV": 2.39}, "undoped_in_a_uniform_background": {"gap_change_eV": -0.041, "fermi_level_above_the_conduction_edge_eV": 1.702, "absorption_edge's_rise_eV": 1.682, "optical_mass_in_electron_masses": 0.462, "unscreened_plasma_energy_eV": 2.39}, "undoped_with_rigid_bands": {"fermi_level_above_the_conduction_edge_eV": 1.691, "absorption_edge's_rise_eV": 1.713, "optical_mass_in_electron_masses": 0.462, "unscreened_plasma_energy_eV": 2.39, "states_at_the_fermi_level_per_eV_cm3": 2.4e+21}, "rigid_bands'_change_with_spin_orbit_coupling": {"fermi_level's_depth_eV": -0.002, "optical_mass_percent": 0}}, "band_at_the_fermi_surface": {"slope_over_the_undoped_band's": 1.0, "with_only_the_seven_nearest_put_down_to_the_array": 1.0, "with_the_array's_own_slowing": 1.0, "weight_kept_percent": 98, "on_the_dopant_percent": 4.0, "mostly_in_its_shell": "s", "on_the_replaced_atom_when_undoped_percent": 3.5}}, "TASK, a meta-GGA made for band gaps": {"k_mesh": "5×5×5, through Γ", "spin": "It was run without spin.", "outcome": "Each dopant gives 1 free electron to the host's conduction band, or 1.9×10²¹ cm⁻³.", "undoped_gap_eV": 2.665, "gap_change_eV": -0.149, "conduction_edge": {"shift_eV": -0.235, "weight_kept_percent": 98, "on_the_dopant_percent": 5.0}, "valence_edge": {"shift_eV": -0.085, "weight_kept_percent": 96, "on_the_dopant_percent": 0.4, "split_between": [{"shift_eV": -0.126, "weight_percent": 16}, {"shift_eV": -0.075, "weight_percent": 79}]}, "free_electrons": {"with_the_dopant": {"fermi_level_above_the_conduction_edge_eV": 1.607, "fermi_level_above_the_valence_edge_eV": 4.122, "absorption_edge's_rise_eV": 1.483, "optical_mass_in_electron_masses": 0.458, "unscreened_plasma_energy_eV": 2.4}, "undoped_in_a_uniform_background": {"gap_change_eV": -0.098, "fermi_level_above_the_conduction_edge_eV": 1.611, "absorption_edge's_rise_eV": 1.538, "optical_mass_in_electron_masses": 0.458, "unscreened_plasma_energy_eV": 2.4}, "undoped_with_rigid_bands": {"fermi_level_above_the_conduction_edge_eV": 1.593, "absorption_edge's_rise_eV": 1.618, "optical_mass_in_electron_masses": 0.46, "unscreened_plasma_energy_eV": 2.39, "states_at_the_fermi_level_per_eV_cm3": 2.4e+21}}, "band_at_the_fermi_surface": {"slope_over_the_undoped_band's": 1.0, "with_only_the_seven_nearest_put_down_to_the_array": 1.0, "with_the_array's_own_slowing": 0.99, "weight_kept_percent": 97, "on_the_dopant_percent": 5.3, "mostly_in_its_shell": "s", "on_the_replaced_atom_when_undoped_percent": 3.4}}, "LAK, a meta-GGA made for gaps and bonding": {"k_mesh": "5×5×5, through Γ", "spin": "It was run without spin.", "outcome": "Each dopant gives 1 free electron to the host's conduction band, or 1.9×10²¹ cm⁻³.", "undoped_gap_eV": 1.915, "gap_change_eV": -0.06, "conduction_edge": {"shift_eV": -0.142, "weight_kept_percent": 98, "on_the_dopant_percent": 4.6}, "valence_edge": {"shift_eV": -0.082, "weight_kept_percent": 95, "on_the_dopant_percent": 0.4}, "free_electrons": {"with_the_dopant": {"fermi_level_above_the_conduction_edge_eV": 1.662, "fermi_level_above_the_valence_edge_eV": 3.517, "absorption_edge's_rise_eV": 1.622, "optical_mass_in_electron_masses": 0.461, "unscreened_plasma_energy_eV": 2.39}, "undoped_in_a_uniform_background": {"gap_change_eV": -0.014, "fermi_level_above_the_conduction_edge_eV": 1.66, "absorption_edge's_rise_eV": 1.665, "optical_mass_in_electron_masses": 0.461, "unscreened_plasma_energy_eV": 2.39}, "undoped_with_rigid_bands": {"fermi_level_above_the_conduction_edge_eV": 1.654, "absorption_edge's_rise_eV": 1.674, "optical_mass_in_electron_masses": 0.462, "unscreened_plasma_energy_eV": 2.39, "states_at_the_fermi_level_per_eV_cm3": 2.4e+21}}, "band_at_the_fermi_surface": {"slope_over_the_undoped_band's": 1.0, "with_only_the_seven_nearest_put_down_to_the_array": 1.0, "with_the_array's_own_slowing": 1.0, "weight_kept_percent": 98, "on_the_dopant_percent": 4.3, "mostly_in_its_shell": "s", "on_the_replaced_atom_when_undoped_percent": 3.5}}, "agreement": "The methods agree on the number of free carriers. At the undoped lattice the gap narrows in HSE06, r²SCAN, TASK and LAK. Against the rigid bands', the optical mass changes by no more than 8% in HSE06, r²SCAN, TASK and LAK."}, "run_times": ["PBEsol relaxation of a doped cell in VASP, 12 runs (80 atoms): 228 to 1,516 s each on 8 vCPUs (AMD EPYC, Intel Xeon).", "r²SCAN relaxation of a doped cell in VASP, 4 runs (80 atoms): 2,014 to 3,672 s each on 32 vCPUs (AMD EPYC, Intel Xeon).", "r²SCAN relaxation of a doped cell in VASP, 2 runs (40 atoms): 941 to 1,412 s each on 16 vCPUs (Intel Xeon).", "r²SCAN bands of the doped cell in VASP (40 atoms): 2,025 s on 16 vCPUs (Intel Xeon).", "r²SCAN stress of the doped cell in VASP (40 atoms): 1,260 s on 16 vCPUs (AMD EPYC).", "r²SCAN stress of the undoped cell in VASP (40 atoms): 1,062 s on 16 vCPUs (AMD EPYC).", "r²SCAN bands of the undoped cell in VASP (40 atoms): 1,130 s on 16 vCPUs (AMD EPYC).", "r²SCAN bands of the undoped cell with carriers in a uniform background in VASP (40 atoms): 519 s on 16 vCPUs (AMD EPYC).", "TASK bands of the doped cell in VASP (40 atoms): 1,808 s on 16 vCPUs (AMD EPYC).", "TASK bands of the undoped cell in VASP (40 atoms): 788 s on 16 vCPUs (AMD EPYC).", "TASK bands of the undoped cell with carriers in a uniform background in VASP (40 atoms): 1,267 s on 16 vCPUs (Intel Xeon).", "LAK bands of the doped cell in VASP (40 atoms): 1,388 s on 16 vCPUs (AMD EPYC).", "LAK bands of the undoped cell in VASP (40 atoms): 787 s on 16 vCPUs (AMD EPYC).", "LAK bands of the undoped cell with carriers in a uniform background in VASP (40 atoms): 1,095 s on 16 vCPUs (AMD EPYC).", "HSE06 bands of the doped cell in VASP (40 atoms): 1,067 s on 32 vCPUs (Intel Xeon).", "HSE06 bands of the undoped cell in VASP (40 atoms): 1,181 s on 32 vCPUs (AMD EPYC).", "HSE06 bands of the undoped cell with carriers in a uniform background in VASP (40 atoms): 1,150 s on 32 vCPUs (AMD EPYC)."]}